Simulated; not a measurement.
{"formula": "LiGaTe2", "space_group": "I-42d", "property": "a U for most anions' p and metals' d shells, and the gap", "method": {"name": "ACBN0, starting from the crystal as relaxed in r²SCAN+rVV10", "program": "Octopus 16.4; Quantum ESPRESSO 7.5", "run_in": "PBEsol+U by ACBN0", "as_run": ["Octopus calculated a U, less its J, for each shell below, from its own orbitals and occupations by ACBN0, self-consistently in PBEsol, without spin or spin–orbit coupling and with no atom moved."], "by_quantity": ["band gap: PBEsol with ACBN0's U's"], "in_general": "ACBN0 gives most anions' p shells and most metals' filled or filling d shells a U, from their Hartree–Fock energy, self-consistently in PBEsol without spin–orbit coupling. Its orbitals aren't orthogonalised, which can change gaps by 1 eV. A magnet starts from its ground state's order, and its orbitals' states aren't searched. On 67 crystals, four magnetic, our tests missed measured gaps by 0.5 eV on average, and by up to 2.4. Octopus calculates the U's and the bands, and Quantum ESPRESSO checks the gap with the same U's. Our own scripts read the gaps from them."}, "notes": ["Octopus calculated a U, less its J, for each shell below, from its own orbitals and occupations by ACBN0, self-consistently in PBEsol, without spin or spin–orbit coupling and with no atom moved.", "Hubbard U: Ga 3d 19.91 and Te 5p 4.01 eV. No other shell gets one. A state counts towards a U by its share on that shell, so the U is smaller, often by half, where the shell's band mixes with another.", "The band edges were sought on the k-mesh, and at the ground state's own edges and nearest valleys."], "structure": {"cell": {"a": 6.335, "c": 11.754}, "sites": [["Li", "4a", 0, 0, 0], ["Ga", "4b", 0, 0, 0.5], ["Te", "8d", 0.2654, 0.25, 0.125]], "relaxed_in": "r²SCAN+rVV10", "starting_structure": "a calculated one from the Materials Project"}, "values": {"band_gap_by_ACBN0_in_eV": 2.33, "mean_U_of_the_most_electronegative_anion's_p_shell_by_ACBN0_in_eV": 4.0}, "notes_on_the_results": {"notes": ["Band gap: those U's give 2.33 eV (Quantum ESPRESSO, which checks it, gives 2.35 eV). It is indirect, and the least direct one is 2.43 eV. In plain PBEsol, on the same structure, the gap is 1.70 eV."]}, "run_times": {"this_calculation": ["Octopus, PBEsol ACBN0 self-consistent DFT+U ground state with a second run without U (8 atoms, 32 k-points, 44×38×44 real-space grid): 12 min on 16 vCPUs (AMD EPYC)."]}}